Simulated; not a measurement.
{"title": "SiF₂ leaving (*Ge)(*Si)SiF₂, on Si(100)-(2×1), with one F on each dimer atom (after 1 F₂)", "sort": "desorption of a product", "process": "chemical etching, by neutral molecules or atoms in a vacuum, with no ions, light or solvent", "equation": "(*Ge)(*Si)SiF₂ → the surface without it + SiF₂(g)", "notation": "A star marks an atom that is bound to the rest of the solid, a dot a dangling bond, and (g) one molecule or atom in the gas.", "surface": "Si(100)-(2×1), with one F on each dimer atom. Ge took the place of one of the Si atoms that bind the reacting atom to the solid. The surface had already been through (*Ge)(*Si)(*SiF)SiF + F₂(g) → (*Ge)(*Si)SiF₂ + *SiF₂. Each earlier step gave the lowest such product that a search found, whatever its barrier.", "series": [{"series": "A surface atom desorbs with its end groups (the surface: Si(100)-(2×1), with one F on each dimer atom; the site: 1; the atom's end groups: F₂; the atom's bonds to the solid: 2; the earlier steps: 1 × F₂; what leaves with it: F₂)", "what_changes": "the atom's replaced neighbours", "here": "1 Ge"}, {"series": "A surface atom desorbs with its end groups (the surface: Si(100)-(2×1), with one X on each dimer atom; the site: 1; the atom's end groups: X₂; the atom's bonds to the solid: 2; the earlier steps: 1 × X₂; the atom's replaced neighbours: 1 Ge; what leaves with it: X₂)", "what_changes": "the halogen X", "here": "F"}], "method": {"slab": "The slab was cut from the bulk crystal, with 7 atomic layers and an H-capped back. The lowest 2 layers and their H are held. For this record DFT relaxed all but the 32 held atoms of the slab's 82 (GeSi₅₅H₁₆F₁₀), in a periodic cell of 10.87 by 10.87 Å at 90° (1.18 nm²) that is 25 Å high.", "dft": "Plane-wave PAW DFT, with a cutoff of 570 eV (around which the plane waves fade out), a 2×2 mesh of k-points shifted from Γ by 0.5 and 0.5 of a step, Gaussian smearing of 0.01 eV and a dipole correction. Each gas is one molecule in a box, at the same cutoff. Structures were converged on r²SCAN+rVV10's own forces, to 0.03 eV/Å unless a doubt says otherwise, by our optimiser, in which a learned potential only chooses the next point. Each energy is then a single point with a search for lower electronic states, magnetic ones included. The values in HSE06-D3(BJ), rev-vdW-DF2 and RPBE are such single points on r²SCAN+rVV10's structures, and not those methods' own minima or saddles. RPBE has no dispersion term, so can put a state that dispersion binds, as it does a large adsorbed molecule, far too high.", "search": "Paths were searched with the potential PET-MAD (PET-MAD-S 1.6, learned from r²SCAN without spin), with D3(BJ) added. From 2 choices of reacting atoms it relaxed 95 poses with the bonds half made, tried to climb from 5 of them to saddles, and drove the bonds from 10 other starts, and found 9 paths, repeats included. The choices were of these sorts: directly; with its two neighbours drawn together. 3 of the lowest paths were then tried in DFT. The record gives the lowest, preferring those without side reactions. A lower path, or another reaction altogether, may exist. Beside those counts, a second search from 22 new starts, with another learned potential, offered DFT two further paths. The path that is given came from it. The lowest product was also sought by a second search, from new starts.", "clusters": "A value “on a cluster” is the slab's in HSE06-D3(BJ), plus the named method's less HSE06-D3(BJ)'s on H18F2GeSi11, which is cut from each structure around the reacting atoms, with H on its 18 cut bonds. A gas is its own cluster. Those runs are the DFT code's, all-electron and scalar-relativistic, with the functionals in x2c-TZVPPall with added diffuse functions, and with no counterpoise correction. Whatever the cluster leaves out, such as most of a molecule's binding by dispersion, stays the hybrid's. As a test of the cut, the change from r²SCAN+rVV10 to HSE06-D3(BJ) in the reaction energy differs by 0.00 eV between cluster and slab, or 0% of that value.", "zero_point_terms": "They are harmonic, from the vibrations of 11 atoms at and around the reacting bonds, with all the others held."}, "known_errors": ["Against seven measured activation energies of eliminations from silanes, halodisilanes and germanes in the gas, r²SCAN+rVV10 with zero-point terms was off by 0.18 eV on average (8%), and missed our mark on the changes between like reactions (0.28 eV off, or about 100% of their mean size). On those molecules ωB97M-V (7%) and CCSD(T) (5%) met our marks. Taking SiF₂, SiCl₂, GeCl₂ or GeBr₂ out of a whole dimer on a perfect (100) terrace needed about twice the energy that their measured desorption temperatures imply (2.1 eV or 93% more, for an assumed prefactor of 10¹⁴ per second), which missed our mark, so a real face probably loses them by another route.", "In a random 44 steps with a whole barrier, a harder search from another seed moved that by a mean 0.04 eV (3%), and lowered no highest saddle by over 0.05 eV, but in two it found only a barrier 0.3 or 0.5 eV (5 or 48%) higher. Of eight with a partial or stray path, it lowered one by 1.05 eV (75% of those barriers' mean). Of 11 with no barrier, it gave a saddle in one. ", "Energies are electronic ones, extrapolated to no smearing, with no zero-point, thermal or entropy terms and no spin–orbit coupling. They hold for this slab and coverage, and the slab's size wasn't varied for this case.", "A surface that earlier steps prepared may not be in its lowest form. "], "reacting_bonds": {"mechanism_searched": "The reacting Si atom and its F₂ are drawn away from every atom that holds them.", "site_and_mechanism": "with its two neighbours drawn together", "bonds_to_break": ["Si49–Si41", "Si49–Ge48"], "pairs_that_the_search_drew_together": ["Si41–Ge48"]}, "outcome": "No saddle was found. The path rose to a shallow minimum 2.72 eV above its start. So as far as it was followed, the step needs only the rise to the products apart. The rest of the way to the gas wasn't calculated.", "values": [{"quantity": "rise with no saddle", "definition": "The energy of the products apart less that of the surface before the step. r²SCAN+rVV10 found no saddle on the way. The other methods didn't test for one.", "eV": {"r²SCAN+rVV10": 3.15, "HSE06-D3(BJ)": 3.12, "rev-vdW-DF2": 2.43, "RPBE": 1.73, "ωB97M-V on a cluster": 2.95}, "agreement": "The slab's 3 methods with dispersion span 0.72 eV, or 23% of r²SCAN+rVV10's value.", "zero_point_term_to_add_eV": {"r²SCAN+rVV10": -0.11}}, {"quantity": "largest rise", "definition": "Each method's own largest rise from one state to a later one, between the reactants and the products, among the states that it calculated. In r²SCAN+rVV10 it's from the surface before the step to the products apart.", "eV": {"r²SCAN+rVV10": 3.15, "HSE06-D3(BJ)": 3.12, "rev-vdW-DF2": 2.43, "RPBE": 1.87, "ωB97M-V on a cluster": 2.95}, "agreement": "The slab's 3 methods with dispersion span 0.72 eV, or 23% of r²SCAN+rVV10's value.", "zero_point_term_to_add_eV": {"r²SCAN+rVV10": -0.11}}, {"quantity": "reaction energy", "definition": "The energy of the products apart less that of the surface before the step. It's negative where the step releases energy. The surface after is the lowest of 2 relaxed forms.", "eV": {"r²SCAN+rVV10": 3.15, "HSE06-D3(BJ)": 3.12, "rev-vdW-DF2": 2.43, "RPBE": 1.73, "ωB97M-V on a cluster": 2.95}, "agreement": "The slab's 3 methods with dispersion agree on the sign, and span 0.72 eV, or 23% of r²SCAN+rVV10's value. RPBE, without dispersion, has the same sign as r²SCAN+rVV10.", "zero_point_term_to_add_eV": {"r²SCAN+rVV10": -0.11}}, {"quantity": "reaction energy before anything leaves", "definition": "The energy of the path's end less that of the surface before the step.", "eV": {"r²SCAN+rVV10": 2.72, "HSE06-D3(BJ)": 2.69, "rev-vdW-DF2": 2.09, "RPBE": 1.87, "ωB97M-V on a cluster": 2.53}, "agreement": "The slab's 3 methods with dispersion agree on the sign, and span 0.63 eV, or 23% of r²SCAN+rVV10's value. RPBE, without dispersion, has the same sign as r²SCAN+rVV10.", "zero_point_term_to_add_eV": {"r²SCAN+rVV10": -0.09}}, {"quantity": "desorption energy of what leaves", "definition": "The energy of the products apart less that of the path's end. It includes the surface's relaxation afterwards, and no barrier to it was searched for.", "eV": {"r²SCAN+rVV10": 0.42, "HSE06-D3(BJ)": 0.43, "rev-vdW-DF2": 0.34, "RPBE": -0.14, "ωB97M-V on a cluster": 0.42}, "agreement": "The slab's 3 methods with dispersion agree on the sign, and span 0.09 eV, or 21% of r²SCAN+rVV10's value. RPBE, without dispersion, has the opposite sign to r²SCAN+rVV10.", "zero_point_term_to_add_eV": {"r²SCAN+rVV10": -0.02}}], "notes": ["A separate search over sites and conformers found no product of this equation alone that lies more than 0.05 eV below this path's."], "states": {"about": "All of these are r²SCAN+rVV10's, unless a key names another method. An atom's number is its place in the cell, and a bonded neighbour is any atom within about 1.3 times the sum of the covalent radii, which at a saddle can be a mere contact. Energies count from the surface before the step, with any arriving gas far away. Bader's charges are left out where their basins were doubtful, and on a slab with covalent bonds between like atoms, where their signs can mislead. Löwdin's are on another scale, and are too positive by the electrons that their orbitals miss, as their mean shows. A slab's gap and edges are those of the whole thin slab at its k-points, surface states and underside included, so they aren't the material's own. Those points omit Γ, so they can overstate even the slab's gap, and serve only to compare states. Where a molecule has no bound empty level, its LUMO is a state of its box. The dipole is the whole cell's, and is positive where its positive end is on top.", "in_order": [{"state": "the surface before the step", "is": "a minimum", "energy_eV": 0.0, "lengths_Å": {"Si49–Si41": 2.34, "Si49–Ge48": 2.38, "Si41–Ge48": 3.92}, "bonded_neighbours_Å": {"Si41": "Si49 2.34, Si37 2.35, Si50 2.35, Si34 2.37", "Ge48": "Si49 2.38, Si56 2.39, Si36 2.39, Si33 2.41", "Si49": "F81 1.58, F73 1.60, Si41 2.34, Ge48 2.38"}, "loewdin_charges_e": {"Si41": -0.11, "Ge48": -0.21, "Si49": 1.28, "mean of all atoms": 0.04}, "gap_eV": {"r²SCAN+rVV10": 1.45, "HSE06-D3(BJ)": 1.9}, "band_edges_from_the_vacuum_eV": {"r²SCAN+rVV10": {"highest_filled": -6.7, "lowest_empty": -5.25}, "HSE06-D3(BJ)": {"highest_filled": -7.08, "lowest_empty": -5.18}}, "dipole_e_Å": -1.01}, {"state": "the path's start", "is": "a minimum", "energy_eV": 0.0, "lengths_Å": {"Si49–Si41": 2.34, "Si49–Ge48": 2.38, "Si41–Ge48": 3.92}}, {"state": "the path's end", "is": "a minimum", "energy_eV": 2.72, "lengths_Å": {"Si49–Si41": 5.01, "Si49–Ge48": 4.26, "Si41–Ge48": 3.06}, "bonded_neighbours_Å": {"Si41": "Si37 2.36, Si34 2.38, Si50 2.45", "Ge48": "Si36 2.41, Si33 2.42, Si56 2.51", "Si49": "F81 1.59, F73 1.63"}, "loewdin_charges_e": {"Si41": 0.01, "Ge48": -0.06, "Si49": 1.09, "mean of all atoms": 0.04}, "gap_eV": {"r²SCAN+rVV10": 0.9, "HSE06-D3(BJ)": 1.31}, "dipole_e_Å": -0.84}, {"state": "the surface after the step", "is": "a minimum", "lengths_Å": {"Si41–Ge48": 3.07}, "bonded_neighbours_Å": {"Si41": "Si37 2.36, Si34 2.38, Si50 2.45", "Ge48": "Si36 2.41, Si33 2.43, Si56 2.51"}, "loewdin_charges_e": {"Si41": 0.02, "Ge48": -0.08, "mean of all atoms": 0.04}, "gap_eV": {"r²SCAN+rVV10": 0.88, "HSE06-D3(BJ)": 1.29}, "band_edges_from_the_vacuum_eV": {"r²SCAN+rVV10": {"highest_filled": -6.66, "lowest_empty": -5.78}, "HSE06-D3(BJ)": {"highest_filled": -7.02, "lowest_empty": -5.73}}, "dipole_e_Å": -0.92}, {"state": "the leaving gas", "is": "a molecule of SiF₂", "bonded_neighbours_Å": {"Si49": "F73 1.60, F81 1.60"}, "loewdin_charges_e": {"Si49": 1.11, "mean of all atoms": 0.06}, "homo_lumo_gap_eV": {"r²SCAN+rVV10": 4.47, "HSE06-D3(BJ)": 5.38}}]}, "structures": {"about": "Positions in Å of the reacting groups and the atoms that hold them, with the vacuum along +z. The minima and saddles are r²SCAN+rVV10's. The slab is periodic in its plane, so two bonded atoms may be printed a cell apart.", "the path's start": "Si33 -0.03 5.44 12.43; Si34 2.73 8.18 12.43; Si36 2.76 2.74 12.30; Si37 5.41 5.40 12.30; Si41 4.15 6.79 13.72; Ge48 1.38 4.02 13.77; Si49 2.61 5.62 15.03; Si50 5.96 7.67 14.95; Si56 0.48 2.16 14.98; F73 1.51 6.71 15.44; F81 3.17 5.09 16.41", "the path's end": "Si33 0.01 5.48 12.47; Si34 2.69 8.12 12.46; Si36 2.78 2.77 12.26; Si37 5.37 5.39 12.27; Si41 3.86 6.48 13.72; Ge48 1.70 4.31 13.75; Si49 0.64 5.98 17.52; Si50 5.74 7.50 14.92; Si56 0.66 2.37 14.95; F73 0.00 5.55 16.09; F81 -0.70 6.14 18.37"}, "run_times": ["r²SCAN+rVV10 relaxation, with the learned potential PET-MAD choosing the steps, 8 runs (79 to 82 atoms): 37 to 254 s each on 16 vCPUs (AMD EPYC, Intel Xeon).", "r²SCAN+rVV10 single point, with a search for lower electronic states, 11 runs (79 to 82 atoms): 64 to 322 s each on 16 vCPUs (AMD EPYC, Intel Xeon).", "search for the lowest product with the learned potential PET-MAD and D3(BJ), 2 runs (82 atoms): 70 to 278 s each on 16 vCPUs (AMD EPYC, Intel Xeon).", "r²SCAN+rVV10 relaxation of a molecule in the DFT code, with the learned potential PET-MAD choosing the steps, 2 runs (2 to 3 atoms): 16 to 17 s each on 8 vCPUs (AMD EPYC).", "r²SCAN+rVV10 single point of a molecule in the DFT code, with a search for lower electronic states, 2 runs (2 to 3 atoms): 18 to 38 s each on 8 vCPUs (AMD EPYC, Intel Xeon).", "relaxations with the learned potential PET-MAD and D3(BJ) (82 atoms): 212 s on 8 vCPUs (AMD EPYC).", "search for the step's paths with the learned potential PET-MAD and D3(BJ) (82 atoms): 1,959 s on 16 vCPUs (AMD EPYC).", "starts for a second search with the learned potential PET-MAD and D3(BJ) (82 atoms): 224 s on 8 vCPUs (AMD EPYC).", "searches for saddles and their ends with a learned potential, and not DFT (82 atoms): 80 s on one shared H100.", "single points on a second search's paths with the learned potential PET-MAD and D3(BJ) (82 atoms): 37 s on 4 vCPUs (Intel Xeon).", "r²SCAN+rVV10 search for saddles and their ends in the DFT code, with the learned potential PET-MAD choosing the steps (82 atoms): 4,333 s on 16 vCPUs (AMD EPYC).", "first guesses at the step's saddles with the learned potential PET-MAD and D3(BJ) (82 atoms): 148 s on 16 vCPUs (AMD EPYC).", "relaxations with a learned potential, and not DFT (79 atoms): 8 s on one shared H100.", "checks of the proposed structures with the learned potential PET-MAD and D3(BJ) (82 atoms): 14 s on 8 vCPUs (Intel Xeon).", "rev-vdW-DF2 single point of a molecule in the DFT code, with a search for lower electronic states (3 atoms): 10 s on 8 vCPUs (AMD EPYC).", "RPBE single point of a molecule in the DFT code, with a search for lower electronic states (3 atoms): 6 s on 8 vCPUs (AMD EPYC).", "HSE06-D3(BJ) single point of a molecule in the DFT code, with a search for lower electronic states (3 atoms): 11 s on 8 vCPUs (AMD EPYC).", "rev-vdW-DF2 single point, with a search for lower electronic states (82 atoms): 44 s on 16 vCPUs (AMD EPYC).", "RPBE single point, with a search for lower electronic states (82 atoms): 44 s on 16 vCPUs (AMD EPYC).", "HSE06-D3(BJ) single point, with a search for lower electronic states (82 atoms): 16 s on one H200.", "rev-vdW-DF2 single points on 2 structures in the DFT code, with a search for lower electronic states (82 atoms): 153 s on 16 vCPUs (AMD EPYC).", "RPBE single points on 2 structures in the DFT code, with a search for lower electronic states (82 atoms): 91 s on 16 vCPUs (AMD EPYC).", "HSE06-D3(BJ) single points on 2 structures in the DFT code, with a search for lower electronic states (82 atoms): 31 s on one H200.", "r²SCAN+rVV10 force constants by finite differences in the DFT code, 3 runs (79 to 82 atoms): 470 to 480 s each on 16 vCPUs (AMD EPYC).", "r²SCAN+rVV10 force constants by finite differences in the DFT code (3 atoms): 41 s on 8 vCPUs (AMD EPYC).", "single points of a molecule or a capped cluster in HSE06-D3(BJ), ωB97M-V, r²SCAN+rVV10, in a triple-zeta basis, in the DFT code, 4 runs (3 to 32 atoms): 4 to 50 s each on 8 vCPUs (AMD EPYC)."]}